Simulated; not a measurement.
{"formula": "Ca3NpO6", "space_group": "R-3", "property": "relaxed structure and formation energy", "method": {"name": "r²SCAN", "program": "dft", "known_error": "On compounds of Pa to Cm in our tests, with or without rVV10, it missed over 50 measured formation enthalpies by 0.07 to 0.08 eV per atom and 147 volumes by 2.2% on average."}, "notes": ["A learned potential took the relaxation's first steps, and DFT finished it. No distortion of lower symmetry was looked for, except any that an order of spins or orbitals brings, so the crystal may be unstable against one.", "The values with spin–orbit coupling rest on a further run, with no atom moved and the spins started along c. All the others leave it out. With Pa to Cm we haven't tested the coupling's effect on the formation energy against measurement, and it can differ much between functionals and between programs.", "The hull is built from a list of measured and predicted phases of these elements, in the same method. Most of those were relaxed by a learned potential and then loosely by DFT, which in a few left the potential's cell as it was.", "In our tests the cohesive energies of Th to Cm missed by up to 1 eV per atom.", "A label such as Np1 counts that element's sites, in the structure's order.", "The formation energy is relative to fcc Ca, α-Np and O₂ molecules.", "Our list of phases has no other structure of this formula, so none was compared.", "A partly filled 5f shell has several states in r²SCAN, and a calculation can end in one that is up to 0.1 eV per atom above the lowest, with another gap and another ranking of the magnetic orders.", "The moments on neptunium are the spins alone, without the orbital moment, which opposes the spin and is usually as large or larger. The real moments on neptunium, and their order, may be quite different, or they may vanish.", "Neptunium has no stable isotope, so this crystal is radioactive.", "With spin–orbit coupling a gap in r²SCAN is usually too narrow, so it needn't be nearer the real one than the gap without.", "r²SCAN can choose the wrong magnetic order, or give one to a crystal that really has none."], "caution": "Some of these results are doubtful; see the notes after them.", "values": {"formation_energy_eV_per_atom": -3.33, "energy_above_hull_meV_per_atom": 0, "cohesive_energy_eV_per_atom": 6.1, "band_gap_eV": 2.27, "gap_is_direct": true, "least_direct_gap_eV": 2.27, "density_g_per_cm3": 5.0, "volume_Å3_per_atom": 15.06, "magnetic_order": "ferrimagnetic", "kind_of_order_is_decided_in_this_method": false, "net_moment_μB_per_formula_unit": 0.0, "formation_energy_with_spin_orbit_eV_per_atom": -3.361, "band_gap_with_spin_orbit_eV": 1.91, "dimensions_of_bonding": 3, "is_polar": false, "nearest_neighbours_Å": {"Np–O": 2.06, "Ca–O": 2.3}, "neighbours": {"Ca": "6 O at 2.30 to 2.48 Å", "Np1": "6 O at 2.06 Å [NpO₆ octahedron, angles 86 to 94°]", "Np2": "6 O at 2.07 Å [NpO₆ octahedron, angles 84 to 96°]", "O1": "1 Np at 2.06 Å and 3 Ca (1 at 2.31 and 2 at 2.39 Å)", "O2": "1 Np at 2.07 Å and 3 Ca (1 at 2.30, 1 at 2.37 and 1 at 2.48 Å)"}, "shortest_distances_of_other_pairs_Å": {"Ca–Np": 3.38, "Ca–Ca": 3.51}, "lowest_mixture_of_other_formulas": [{"formula": "Ca2NpO5", "space_group": "P2_1/c", "share_of_atoms": 0.8, "formation_energy_eV_per_atom": -3.302, "structure_is_by_analogy": true}, {"formula": "CaO", "space_group": "Fm-3m", "share_of_atoms": 0.2, "formation_energy_eV_per_atom": -3.219, "structure_is_from": "the Materials Project"}], "energy_above_that_mixture_meV_per_atom": -45}, "structure": {"cell": {"a": 9.593, "c": 11.336}, "sites": [["Ca", "18f", 0.0391, 0.2676, 0.2099], ["Np", "3a", 0, 0, 0], ["Np", "3b", 0, 0, 0.5], ["O", "18f", 0.0263, 0.1809, 0.8876], ["O", "18f", 0.0294, 0.1978, 0.4052]], "relaxed_in": "r²SCAN", "before_relaxation": {"source": "a calculated one from the Alexandria database", "space_group": "R-3", "cell": {"a": 9.67, "c": 11.443}, "sites": [["Ca", "18f", 0.0391, 0.2673, 0.2101], ["Np", "3a", 0, 0, 0], ["Np", "3b", 0, 0, 0.5], ["O", "18f", 0.0264, 0.1809, 0.888], ["O", "18f", 0.0305, 0.1976, 0.4051]]}}, "notes_on_the_results": {"notes": ["The lowest orders that were compared lie within 1 meV per magnetic atom of each other, so in this method the crystal would order only below about 10 K, if at all, unless other pairs of spins couple more strongly.", "Through its 6 O, Ca shares edges with 4 Ca and 2 Np, and corners with 4 Ca (Ca–O–Ca 117 to 121°) and 2 Np. Through its 6 O, each Np shares edges with 6 Ca, and corners with 6 Ca.", "The relaxed crystal is itself among the listed phases, one built by analogy with a form of Ca₃UO₆.", "The magnetic order is undecided, since the lowest states are too close to rank with confidence. Its opposed Np moments are equal, as in an antiferromagnet, and it counts as ferrimagnetic only because no symmetry relates their sites.", "The band gap is direct, at the zone-boundary point k = (0.5, 0.5, 0). Both edges of the gap belong to the spin of the negative moments. The valence bands are as high at Γ, to within 0.01 eV. r²SCAN puts the filled 5f levels of neptunium too high and the empty ones too low, so the real gap may be much wider than r²SCAN's, as it was by 1.5 to 2 eV in our tests of three dioxides. Here k is in the reciprocal axes of the conventional cell."]}, "run_times": {"relaxation_and_ground_state": ["The learned potential PET-OMat, first guess at the structure, which DFT may not use (20 atoms): 10 s on 4 vCPUs (AMD EPYC).", "r²SCAN single point, 4 runs (20 atoms, 32 k-points): from 13 s (light settings) to 16 s (spin-polarised) on 4 vCPUs, summing to 57 s.", "r²SCAN single point, 16 runs (spin-polarised): from 9 s (20 atoms, 32 k-points, light settings) to 2.6 min (80 atoms, 8 k-points, light settings) on 16 vCPUs, summing to 12 min.", "r²SCAN relaxation (20 atoms, 32 k-points, spin-polarised, 6 steps): 21 s on 16 vCPUs (AMD EPYC).", "r²SCAN single point with band energies, 3 runs (20 atoms, spin-polarised): from 14 s (3×3×3 k-mesh, bands at 12 k-points) to 46 s (128 k-points, bands at 56 k-points) on 16 vCPUs, summing to 80 s.", "r²SCAN+SOC single point with band energies, 2 runs (20 atoms, 3×3×3 k-mesh): 89 s (bands at 12 k-points) and 7.9 min (with a search for the band edges over many further k-points) on 16 vCPUs (Intel Xeon).", "Together these used 6.2 vCPU-hours."]}}